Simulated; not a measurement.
{"formula": "Pt2AgGe4", "space_group": "C2/m", "property": "plasma frequency and Fermi velocity", "method": {"name": "r²SCAN", "program": "The DFT code and BoltzTraP2 26.3.1", "known_error": "In our tests on 28 metals, its plasma frequencies missed the measured ones by 13% in the median and were mostly too high, most of all in the magnets Fe and FeSn, at 1.7 and 2.6 times the measured."}, "notes": ["BoltzTraP2 interpolated the bands from 1145 irreducible k-points. The sums over the Fermi surface are at 300 K, without spin–orbit coupling. The plasma frequency is Drude's, unscreened. All electrons are taken to have one mean free path λ, which isn't calculated. Correlations that make electrons heavier are left out."], "structure": {"cell": {"a": 7.134, "b": 4.108, "c": 9.208, "beta": 105.24}, "sites": [["Pt", "4i", 0.1014, 0, 0.3073], ["Ag", "2a", 0, 0, 0], ["Ge", "4i", 0.1993, 0, 0.5979], ["Ge", "4i", 0.3919, 0, 0.181]], "relaxed_in": "r²SCAN", "starting_structure": "a calculated one from the Alexandria database"}, "values": {"plasma_frequency_eV": 5.35, "rms_fermi_velocity_1e5_m_per_s": 7.85, "resistivity_times_mean_free_path_1e-16_ohm_m2": 13.9, "lowest_plasma_frequency_eV": 3.79, "highest_plasma_frequency_eV": 5.99, "resistivity_times_mean_free_path_along_best_axis_1e-16_ohm_m2": 11.3, "resistivity_times_mean_free_path_along_worst_axis_1e-16_ohm_m2": 26.4}, "ground_state": {"method": "r²SCAN", "program": "dft", "energy_above_hull_meV_per_atom": 105, "magnetic_order": "none"}, "notes_on_the_results": {"notes": ["The plasma frequency is 5.99 eV along a, 5.97 along b and 3.79 normal to the ab plane, with a root mean square of 5.35. On their own k-mesh, these sums have 0.33 states per eV and atom at the Fermi level.", "The resistivity times λ is 11.3 × 10⁻¹⁶ Ω m² along a, 11.3 along b and 26.4 normal to the ab plane, with a harmonic mean of 13.9.", "The remaining notes are on the crystal's structure and ground state.", "The crystal's structure is within 0.1 Å of space group R-3m."]}, "run_times": {"this_property": ["r²SCAN single point with band energies, 5 runs (7 atoms, 400 k-points): from 13 s (bands at 168 k-points) to 28 s (bands at 1,145 k-points) on 16 vCPUs (Intel Xeon), summing to 97 s.", "BoltzTraP2, band interpolation and Boltzmann transport, 3 runs (7 atoms, 6 bands): from 8 s (168 irreducible k-points) to 10 s (1,145 irreducible k-points) on 4 vCPUs (AMD EPYC), summing to 27 s.", "Together these used 28 vCPU-minutes."]}}